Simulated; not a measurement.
{"formula": "RbBeInF6", "space_group": "P2_1/m", "property": "band gap", "method": {"name": "HSE06, without phonons or spin–orbit coupling, but for the values that name the coupling", "program": "dft"}, "notes": ["Coordinates of k are in the reciprocal axes of the conventional cell."], "structure": {"cell": {"a": 6.433, "b": 5.632, "c": 6.956, "beta": 114.25}, "sites": [["Rb", "2e", 0.0793, 0.25, 0.2137], ["Be", "2e", 0.7652, 0.25, 0.5345], ["In", "2e", 0.3955, 0.25, 0.8251], ["F", "2e", 0.5664, 0.25, 0.6016], ["F", "2e", 0.9945, 0.25, 0.7335], ["F", "4f", 0.241, 0.5277, 0.6021], ["F", "4f", 0.3279, 0.0006, 0.032]], "relaxed_in": "r²SCAN", "starting_structure": "a guess, made by putting other elements into another crystal's structure, and relaxing or resizing it with learned potentials"}, "values": {"band_gap_eV": 7.34, "gap_type": "indirect", "valence_top_at": "zone-boundary point k = (0, 0, 0.5)", "conduction_bottom_at": "Γ", "least_direct_gap_eV": 7.38, "least_direct_gap_at": "Γ", "band_gap_with_spin_orbit_eV": 7.34}, "ground_state": {"method": "r²SCAN", "program": "dft", "energy_above_hull_meV_per_atom": 2, "band_gap_eV": 5.91, "magnetic_order": "none"}, "notes_on_the_results": {"notes": ["Spin–orbit coupling doesn't change the gap in r²SCAN on this structure, and so is taken not to change HSE06's."], "on_the_method": {"known_error": "In our tests on 19 halides to which it gave over 6 eV, HSE06 was 2 eV narrower than the measured gap on average."}}, "run_times": {"this_property": ["HSE06 single point with band energies (18 atoms, 24 k-points, bands at 4 k-points): 16 s on 16 vCPUs (AMD EPYC).", "r²SCAN+SOC single point with band energies (18 atoms, 40 k-points, with a search for the band edges over many further k-points): 22 s on 16 vCPUs (Intel Xeon).", "Together these used 10 vCPU-minutes.", "Of these, the runs added for a study of the band edges with spin–orbit coupling (methods run: r²SCAN+SOC) used 5.9 vCPU-minutes.", "A calculation may also rest on runs that weren't added for it."]}}